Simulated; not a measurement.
{"formula": "MgCu8Ga3", "space_group": "P3m1", "property": "electric field gradients and quadrupole couplings", "method": {"name": "r²SCAN", "program": "dft", "known_error": "In our tests on 74 crystals, 83 quadrupole couplings of various elements lay typically 10% from the measured ones, and within 25% four times in five, though small ones can be far off."}, "notes": ["The gradients are for atoms at rest. Vzz is the tensor's principal value of largest size. A coupling is the size of eQVzz/h, for the isotope's tabulated quadrupole moment Q (Stone, IAEA, INDC(NDS)-0833, 2021). A site's number counts its element's sites in the structure's order."], "caution": "Some of these results are doubtful; see the notes after them.", "values": {"sites": {"Mg": {"Vzz_1e21_V_per_m2": -0.36, "asymmetry": 0.0, "isotope": "25Mg", "quadrupole_coupling_size_MHz": 1.71, "highest_NQR_line_MHz": 0.513}, "Cu1": {"Vzz_1e21_V_per_m2": -4.75, "asymmetry": 0.0, "Vzz_axis": "along c", "isotope": "63Cu", "quadrupole_coupling_size_MHz": 25.3, "highest_NQR_line_MHz": 12.6}, "Cu2": {"Vzz_1e21_V_per_m2": -5.15, "asymmetry": 0.0, "Vzz_axis": "along c", "isotope": "63Cu", "quadrupole_coupling_size_MHz": 27.4, "highest_NQR_line_MHz": 13.7}, "Cu3": {"Vzz_1e21_V_per_m2": -5.89, "asymmetry": 0.05, "Vzz_axis": "at right angles to c", "isotope": "63Cu", "quadrupole_coupling_size_MHz": 31.3, "highest_NQR_line_MHz": 15.7}, "Cu4": {"Vzz_1e21_V_per_m2": -4.98, "asymmetry": 0.19, "Vzz_axis": "at right angles to c", "isotope": "63Cu", "quadrupole_coupling_size_MHz": 26.5, "highest_NQR_line_MHz": 13.3}, "Ga1": {"Vzz_1e21_V_per_m2": -4.23, "asymmetry": 0.0, "isotope": "69Ga", "quadrupole_coupling_size_MHz": 17.5, "highest_NQR_line_MHz": 8.75}, "Ga2": {"Vzz_1e21_V_per_m2": 0.35, "asymmetry": 0.0, "isotope": "69Ga", "quadrupole_coupling_size_MHz": 1.44, "highest_NQR_line_MHz": 0.721}, "Ga3": {"Vzz_1e21_V_per_m2": -1.88, "asymmetry": 0.0, "isotope": "69Ga", "quadrupole_coupling_size_MHz": 7.78, "highest_NQR_line_MHz": 3.89}}}, "structure": {"cell": {"a": 4.898, "c": 7.62}, "sites": [["Mg", "1a", 0, 0, 0], ["Cu", "1b", "1/3", "2/3", 0.0655], ["Cu", "1b", "1/3", "2/3", 0.5654], ["Cu", "3d", 0.1626, 0.8374, 0.3177], ["Cu", "3d", 0.5039, 0.4961, 0.812], ["Ga", "1a", 0, 0, 0.6208], ["Ga", "1c", "2/3", "1/3", 0.1232], ["Ga", "1c", "2/3", "1/3", 0.5036]], "relaxed_in": "r²SCAN", "starting_structure": "a calculated one from the Alexandria database"}, "ground_state": {"method": "r²SCAN", "program": "dft", "energy_above_hull_meV_per_atom": 118, "magnetic_order": "none"}, "notes_on_the_results": {"notes": ["At Cu2, a coarser mesh of k-points changes the gradient by 6%.", "By Löwdin's projections, Cu2's d orbitals hold 9.78 electrons, and dxy + dx²−y² − (dxz + dyz)/2 − dz² is −0.01, with z along the axis of Vzz; Cu3's d orbitals hold 9.76 electrons, and dxy + dx²−y² − (dxz + dyz)/2 − dz² is 0.00, with z along the axis of Vzz; Cu4's d orbitals hold 9.78 electrons, and dxy + dx²−y² − (dxz + dyz)/2 − dz² is +0.01, with z along the axis of Vzz. These counts move charge from anions to cations, so they compare only between sites with like neighbours, and to about 0.03 electron. A positive imbalance makes Vzz more positive, but uneven p orbitals, which aren't counted, often outweigh it.", "At Mg, Ga1, Ga2 and Ga3, a coarser mesh of k-points may change the gradient by up to a quarter, or by 0.04 × 10²¹ V/m² where it is small."]}, "run_times": {"this_property": ["r²SCAN single point with electric field gradients (12 atoms, 1,521 k-points): 58 s on 16 vCPUs (Intel Xeon).", "r²SCAN single point with electric field gradients (12 atoms, 700 k-points): 74 s on 4 vCPUs (Intel Xeon).", "r²SCAN single point (12 atoms, 700 k-points): 2.0 min on 4 vCPUs (Intel Xeon).", "Together these used 29 vCPU-minutes."]}}